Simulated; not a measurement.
{"formula": "SbP5O14", "space_group": "Pnma", "property": "spin–orbit splittings at the band edges", "method": {"name": "r²SCAN with spin–orbit coupling", "program": "dft", "known_error": "In our tests on 11 semiconductors with no atom heavier than tellurium, r²SCAN's split-off energies were typically 5% under the measured ones (in Carrier and Wei, arXiv:cond-mat/0403409), while its gaps are usually too narrow, and its spin splittings have had only one test against measurement (Sakano et al., arXiv:1205.3005)."}, "notes": ["The bands, and so the gap, were made self-consistent with spin–orbit coupling, with no atom moved.", "The crystal has an inversion, which with time reversal keeps every level twofold, so no band's spins are split.", "Coordinates of k are in the reciprocal axes of the conventional cell.", "The remaining notes are on the crystal's structure and ground state.", "The gap in r²SCAN is typically 20 to 30% too narrow, by our tests.", "With spin–orbit coupling a gap in r²SCAN is usually too narrow, so it needn't be nearer the real one than the gap without."], "caution": "The crystal's structure or ground state is in some doubt; see the notes after the results.", "structure": {"cell": {"a": 8.739, "b": 12.884, "c": 9.117}, "sites": [["Sb", "4c", 0.0207, 0.25, 0.083], ["P", "4c", 0.435, 0.25, 0.0056], ["P", "8d", 0.0029, 0.582, 0.2999], ["P", "8d", 0.248, 0.5652, 0.7721], ["O", "4c", 0.2768, 0.25, 0.9492], ["O", "4c", 0.4707, 0.25, 0.165], ["O", "8d", 0.0059, 0.6305, 0.156], ["O", "8d", 0.0296, 0.1536, 0.5641], ["O", "8d", 0.1248, 0.5026, 0.6755], ["O", "8d", 0.1511, 0.1161, 0.1617], ["O", "8d", 0.1559, 0.526, 0.3491], ["O", "8d", 0.1737, 0.6259, 0.8893]], "relaxed_in": "r²SCAN", "starting_structure": "a guess, made by putting other elements into another crystal's structure, and relaxing or resizing it with learned potentials"}, "values": {"r²SCAN_gap_without_the_coupling_eV": 5.45, "r²SCAN_gap_with_the_coupling_eV": 5.31, "valence_top_at": "near k = (0.33, 0, 0)", "conduction_bottom_at": "zone-boundary point k = (0, 0.5, 0.5)", "valence_spin_splitting_meV": 0, "valence_spin_splitting_coefficient_α_eV_Å": 0, "conduction_spin_splitting_meV": 0, "conduction_spin_splitting_coefficient_α_eV_Å": 0}, "ground_state": {"method": "r²SCAN", "program": "dft", "energy_above_hull_meV_per_atom": 0, "magnetic_order": "none"}, "notes_on_the_results": {"notes": ["Without the coupling, neither edge is a threefold level that lies clear of the other bands, so no split-off energy is given.", "The remaining notes are on the crystal's structure and ground state.", "The ground state's band edges weren't searched for again with spin–orbit coupling, so its gap with that may be too wide."]}, "run_times": {"this_property": ["r²SCAN+SOC single point with band energies (80 atoms, 12 k-points, with a search for the band edges over many further k-points): 74 s on 16 vCPUs (AMD EPYC)."]}}